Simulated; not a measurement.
{"formula": "LaCuMg2S4", "space_group": "Cmcm", "property": "dielectric response", "method": {"name": "r²SCAN perturbation theory, at 0 K", "program": "dft", "known_error": "In our tests against measurements, in r²SCAN, electronic permittivities over 5, in transition metals' compounds, were typically 16% too high (12 crystals)."}, "notes": ["In our tests on crystals that have gaps under 1.5 eV and no Pb or Bi, the electronic permittivity was up to 40% off.", "Our six compounds of Cu had electronic permittivities 15 to 38% too high.", "The indices and the reflectance, at normal incidence, hold well below the gap and above the vibrations, and the polarisability is by Clausius and Mossotti's relation. A single permittivity is a mean over directions, and the single index and the reflectance follow from the mean electronic permittivity. The principal indices are listed lowest first, and the birefringence is their spread.", "Tensors have x along a and y in the plane of a and b, and a Born tensor is that of the atom at its site's listed position, with a row for each direction of the field. An element's sites are numbered in the structure's order.", "The listed frequencies are harmonic, at Γ and transverse, with each degenerate set given once, and a negative one is imaginary. Stability away from Γ wasn't calculated.", "The remaining notes are on the crystal's structure and ground state.", "r²SCAN puts Cu's and Ag's filled d levels too high, so such a compound's gap is typically 0.6 to 1.1 eV too narrow, and can close."], "caution": "Some of these results are doubtful; see the notes after them.", "values": {"static_permittivity": null, "electronic_permittivity": 6.56, "ionic_permittivity": null, "refractive_index": 2.56, "principal_refractive_indices": [2.465, 2.602, 2.616], "birefringence": 0.151, "reflectance_below_the_gap": 0.192, "electronic_polarisability_Å3_per_formula_unit": 24.0, "static_permittivity_tensor": null, "electronic_permittivity_tensor": [[6.84, 0, 0], [0, 6.77, 0], [0, 0, 6.07]], "born_charges_e": [{"site": "La", "mean": 4.24, "tensor": [[4.69, 0, 0], [0, 4.68, 0], [0, 0, 3.36]]}, {"site": "Cu", "mean": 0.45, "tensor": [[0.44, 0, 0], [0, 0.19, 0], [0, 0, 0.72]]}, {"site": "Mg", "mean": 2.44, "tensor": [[2.43, 0, 0], [0, 2.33, -0.01], [0, -0.11, 2.55]]}, {"site": "S1", "mean": -2.5, "tensor": [[-2.6, 0, 0], [0, -2.44, 0.09], [0, -0.02, -2.46]]}, {"site": "S2", "mean": -2.22, "tensor": [[-2.51, 0, 0], [0, -2.42, 0], [0, 0, -1.72]]}, {"site": "S3", "mean": -2.42, "tensor": [[-2.44, 0, 0], [0, -2.33, -0.38], [0, -0.29, -2.5]]}], "infrared_active_frequencies_cm-1": [-46, 94, 94, 102, 103, 128, 138, 151, 168, 178, 186, 200, 228, 229, 246, 267, 271, 299, 306, 317, 377], "permittivity_that_each_adds": null, "other_optical_frequencies_cm-1": [60, 66, 78, 90, 91, 99, 131, 149, 155, 158, 163, 180, 189, 209, 218, 230, 235, 259, 271, 274, 294, 318, 322, 357], "highest_polar_longitudinal_frequency_cm-1": 377}, "structure": {"cell": {"a": 3.838, "b": 12.507, "c": 12.87}, "sites": [["La", "4c", 0, 0.1185, 0.25], ["Cu", "4c", 0, 0.8494, 0.25], ["Mg", "8f", 0, 0.3734, 0.0553], ["S", "4a", 0, 0, 0], ["S", "4c", 0, 0.4465, 0.25], ["S", "8f", 0, 0.271, 0.6143]], "relaxed_in": "r²SCAN", "starting_structure": "a calculated one from the Alexandria database"}, "ground_state": {"method": "r²SCAN", "program": "dft", "energy_above_hull_meV_per_atom": 48, "magnetic_order": "none"}, "notes_on_the_results": {"notes": ["The static permittivity is too unsure to count as a result. A vibration at Γ is imaginary, at 46i cm⁻¹, so in r²SCAN the crystal would distort, unless zero-point motion or heat holds it. The ions' response holds only at a minimum. Moving the atoms along the vibration at 46i cm⁻¹ would lower the space group to Cmc2_1. From the electrons and the real vibrations alone, the static permittivity would be 18.8 along a, 19.5 along b and 16.6 along c, with a mean of 18.3. That leaves out a polar vibration that came out imaginary or at zero, so a real crystal's value may be far higher for a field along that vibration's dipole.", "The lowest optical vibration's kinetic energy is 57% S and 32% La, and the highest one's 66% S and 32% Mg.", "By site, the lowest vibration's kinetic energy is 40% S1, 32% La and 12% S3.", "The structure's symmetry forbids piezoelectricity."]}, "run_times": {"this_property": ["r²SCAN DFPT Γ-point phonons, permittivity and Born charges with their ground state (16 atoms, 80 k-points, further k-points of its own for the field's response): 83 s on 16 vCPUs (Intel Xeon)."]}}